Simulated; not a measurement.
{"formula": "K2SrZnBi2", "space_group": "Pmc2_1", "property": "orbital make-up of the electronic states", "method": {"name": "r²SCAN+rVV10, with Löwdin's projections of the states", "program": "our DFT code", "known_error": "In our tests on 61 crystals, our DFT code and VASP agreed within 0.05 eV on a centre and 1 point on a share nine times in ten, but another choice of orbitals often changes a share by 10 to 60% of itself, and typically moves a centre by 0.1 eV, or by 0.3 for an early metal's d and 0.7 for a metal's p."}, "notes": ["Our DFT code projects the states on free atoms' orbitals, made orthogonal by Löwdin's method, and our own script averages over energy, so counts and shares are approximate.", "A shell's centre is the mean energy of the middle 80% of its filled states, over all its element's atoms, and its marks are the means around their 10% and 90% points. Its count includes its share of the bonds, so a formally empty shell has one too.", "In our tests against measurement (in arXiv:1505.05245 and arXiv:2007.11150), r²SCAN put the d states of Zn and Cd 1.6 to 3.2 eV too high.", "Energies are from the Fermi level, and states are counted down to −17 eV. A shell may have gaps between its marks, so its centre is a mean and needn't be a level. Weight in a distant band can pull a mark far out, and the centre too.", "Densities of states are of both spins, and are converged to about 5%, except beside narrow peaks and in dips. Those at the Fermi level are averaged over about 0.1 eV, so beside a steep edge they take in its tail.", "The empty d shell of K isn't projected on, though those of Ca, Sr and Ba are. So the other atoms' figures take in part of that weight, and can read up to about a fifth higher than they would beside one of those three.", "The rest of the states lies in shells that aren't named, such as most elements' outer s, or in no orbital, as between the atoms. Most metals' empty p shells aren't projected on, so their neighbours' counts and shares take in part of that weight.", "The empty d shell of Sr is projected on for the shares, and not for the counts.", "The d shell of Sr is wide enough to take in part of the neighbours' states, so its weight at the Fermi level can be too high.", "These states are calculated without spin–orbit coupling, which would split Bi 6p."], "caution": "The crystal's structure or ground state is in some doubt; see the notes after the results.", "structure": {"cell": {"a": 4.947, "b": 9.784, "c": 8.274}, "sites": [["K", "2a", 0, 0.156, 0], ["K", "2b", 0.5, 0.0794, 0.3199], ["Sr", "2a", 0, 0.4628, 0.3291], ["Zn", "2b", 0.5, 0.333, 0.6836], ["Bi", "2a", 0, 0.1966, 0.5954], ["Bi", "2b", 0.5, 0.3894, 0.049]], "relaxed_in": "r²SCAN+rVV10", "starting_structure": "a calculated one, made by putting other elements into a structure from the Materials Project or the Crystallography Open Database and relaxing it with the learned potential PET-OMat"}, "values": {"filled_shells": {"K 3p": {"electrons_per_atom": 6.0, "centre_eV": -15.39, "lower_mark_eV": -15.7, "upper_mark_eV": -15.1}, "Zn 3d": {"electrons_per_atom": 10.0, "centre_eV": -7.25, "lower_mark_eV": -7.3, "upper_mark_eV": -7.2}, "Bi 6s": {"electrons_per_atom": 1.8, "centre_eV": -10.36, "lower_mark_eV": -10.6, "upper_mark_eV": -8.9}, "Bi 6p": {"electrons_per_atom": 4.7, "centre_eV": -1.6, "lower_mark_eV": -3.5, "upper_mark_eV": -0.7}}, "states_at_the_fermi_level_per_eV_per_atom": 0.004, "mean_states_per_eV_per_atom_in_ranges_from_the_fermi_level": {"−1.5 to 0 eV": 0.63, "−0.3 to 0 eV": 0.053, "0 to 0.3 eV": 0.003, "0 to 1.5 eV": 0.17}, "shares_at_the_fermi_level_percent": {"Bi 6p": 87, "Sr 4d": 3, "Bi 6s": 1, "Zn 3d": 1, "the rest": 8}, "states_at_the_fermi_level_per_eV_per_atom_of_its_element": {"Sr 4d": 0.001, "Zn 3d": 0.0, "Bi 6s": 0.0, "Bi 6p": 0.01}}, "ground_state": {"method": "r²SCAN+rVV10", "program": "our DFT code", "energy_above_hull_meV_per_atom": 8, "magnetic_order": "none"}, "notes_on_the_results": {"notes": ["Within 1.5 eV of the Fermi level the density of states, per eV and atom and averaged over about 0.1 eV, is highest (1.15) at −1.25 eV. It stays above half of that from −1.98 to −0.68 eV, which reaches beyond those 1.5 eV. Within 1.5 eV of the Fermi level it is lowest (0.001) at +0.05 eV.", "The remaining notes are on the crystal's structure and ground state.", "The ground state's bands, in r²SCAN+rVV10, touch or overlap only slightly, and that functional can close a real gap."]}, "run_times": {"this_property": ["Our DFT code, r²SCAN+rVV10 single point with density of states, 2 runs (12 atoms, 140 k-points, 728-point k-mesh for the density of states): 45 to 53 s each on 16 vCPUs (AMD EPYC).", "Of these, the runs added for the analysis of the shells (methods run: r²SCAN+rVV10) used 14 vCPU-minutes.", "Of these, the runs added for the analysis of the Fermi level (methods run: r²SCAN+rVV10) used 12 vCPU-minutes.", "A calculation may also rest on runs that weren't added for it."]}}